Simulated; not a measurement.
{"formula": "RbPbCo2Br8", "space_group": "R-3", "property": "relaxed structure and formation energy", "method": {"name": "r²SCAN+U+rVV10 (U = 2.3 eV on Co)", "program": "dft", "known_error": "On oxides and halides with a U in our tests, it missed measured formation enthalpies by 0.03 eV per atom and volumes by 2% on average. Its competing phases and elements may have used any of our builds. Put on one zero, their energies agreed within 0.13 meV per atom in nine of ten, but about one magnetic run in fifty ended in another state."}, "notes": ["A learned potential took the relaxation's first steps, and DFT finished it. No distortion of lower symmetry was looked for, except any that an order of spins or orbitals brings, so the crystal may be unstable against one.", "The values with spin–orbit coupling rest on a further run, with no atom moved and the spins started along c. All the others leave it out. In our tests on four compounds of Pb, formation energies lay 0.12 eV per atom below measured enthalpies on average without the coupling, and 0.03 below with it.", "The hull is built from a list of measured and predicted phases of these elements, in the same method. Most of those were relaxed by a learned potential and then loosely by DFT, which in a few left the potential's cell as it was.", "The energies of the metals with a U, and of O₂, F₂ and Cl₂, each have a shift that is fitted to measured formation enthalpies.", "The states at the Fermi level are averaged over about 0.1 eV.", "A label such as Br1 counts that element's sites, in the structure's order.", "The formation energy is relative to bcc Rb, fcc Pb, Co's fitted energy and solid Br₂.", "Our list of phases has no other structure of this formula, so none was compared.", "r²SCAN+U+rVV10 can choose the wrong magnetic order, or give one to a crystal that really has none."], "caution": "Some of these results are doubtful; see the notes after them.", "structure": {"cell": {"a": 6.767, "c": 28.686}, "sites": [["Rb", "3a", 0, 0, 0], ["Pb", "3b", 0, 0, 0.5], ["Co", "6c", 0, 0, 0.2518], ["Br", "6c", 0, 0, 0.3337], ["Br", "18f", 0.0182, 0.3629, 0.5585]], "relaxed_in": "r²SCAN+U+rVV10 (U = 2.3 eV on Co)", "before_relaxation": {"source": "a calculated one from the Alexandria database", "space_group": "R-3", "cell": {"a": 6.957, "c": 30.244}, "sites": [["Rb", "3a", 0, 0, 0], ["Pb", "3b", 0, 0, 0.5], ["Co", "6c", 0, 0, 0.2515], ["Br", "6c", 0, 0, 0.3282], ["Br", "18f", 0.0005, 0.3562, 0.5597]]}}, "values": {"formation_energy_eV_per_atom": -0.861, "energy_above_hull_meV_per_atom": 97, "band_gap_eV": 0.0, "states_at_fermi_level_per_eV_per_atom": 0.61, "unenhanced_sommerfeld_coefficient_mJ_per_K2_per_mol_of_atoms": 1.44, "density_g_per_cm3": 4.6, "volume_Å3_per_atom": 31.6, "magnetic_order": "antiferromagnetic", "kind_of_order_is_decided_in_this_method": false, "net_moment_μB_per_formula_unit": 0.0, "formation_energy_with_spin_orbit_eV_per_atom": -0.838, "band_gap_with_spin_orbit_eV": 0.0, "states_at_fermi_level_with_spin_orbit_per_eV_per_atom": 0.64, "dimensions_of_bonding": 3, "is_polar": false, "nearest_neighbours_Å": {"Co–Br": 2.35, "Pb–Br": 2.93, "Rb–Br": 3.74}, "neighbours": {"Rb": "12 Br (6 at 3.74 and 6 at 3.91 Å) [RbBr₁₂ cuboctahedron]", "Pb": "6 Br at 2.93 Å [PbBr₆ octahedron]", "Co": "4 Br (1 at 2.35 and 3 at 2.41 Å) [CoBr₄ tetrahedron]", "Br1": "1 Co at 2.35 Å and 3 Rb at 3.91 Å", "Br2": "1 Co at 2.41 Å, 1 Pb at 2.93 Å (Co–Br–Pb 119°) and 1 Rb at 3.74 Å"}, "lowest_mixture_of_other_formulas": [{"formula": "CoBr2", "space_group": "P-3m1", "share_of_atoms": 0.5, "formation_energy_eV_per_atom": -0.679, "structure_is_from": "the Materials Project"}, {"formula": "RbPb2Br5", "space_group": "I4/mcm", "share_of_atoms": 0.333, "formation_energy_eV_per_atom": -1.324, "structure_is_from": "the Materials Project"}, {"formula": "RbBr3", "space_group": "Pnma", "share_of_atoms": 0.167, "formation_energy_eV_per_atom": -1.063, "structure_is_by_analogy": true}], "energy_above_that_mixture_meV_per_atom": 97}, "notes_on_the_results": {"notes": ["Through its 6 Br, Pb shares corners with 6 Co. Through its 4 Br, Co shares corners with 3 Pb. That count leaves out Rb.", "The magnetic order is undecided, since the lowest states are too close to rank with confidence.", "Occupations of the d shells' natural orbitals, out of 1 for each spin, with U = 2.3 eV on Co: Co, majority 1.00 × 3, 0.99 × 2 and minority 0.98, 0.96, 0.15, 0.12 × 2.", "The electrons with a U may settle in several states, and this is the lowest that a search found in this cell.", "Any gap is under 0.05 eV. Its Fermi level lies about 0.1 eV below a gap of about 2.6 eV, with 2 holes between them for every 24 atoms.", "With spin–orbit coupling it has no gap, as the last band that the electrons could fill and the next touch. Without it there is none, as they touch.", "The crystal comes out as a metal with its U, which suits insulators: a U favours moments, and an order of charges or orbitals that would open a gap can be missed."]}, "run_times": {"relaxation_and_ground_state": ["The learned potential PET-OMat, first guess at the structure, which DFT may not use (12 atoms): 9 s on 4 vCPUs (AMD EPYC).", "r²SCAN+U+rVV10 single point, 6 runs (12 atoms, spin-polarised): from 14 s to 29 s (both of those: 25 k-points) on 4 vCPUs (Intel Xeon), summing to 2.2 min.", "r²SCAN+U+rVV10 single point, 15 runs (spin-polarised): from 7 s (24 atoms, 49 k-points, light settings) to 34 s (24 atoms, 128 k-points) on 16 vCPUs, summing to 4.6 min.", "r²SCAN+U+rVV10 search for the lowest filling of the orbitals (12 atoms, 16 k-points, spin-polarised, light settings): 5.4 min on 4 vCPUs (Intel Xeon).", "r²SCAN+U+rVV10 search for the lowest filling of the orbitals (24 atoms, 6 k-points, spin-polarised, light settings): 38 s on 16 vCPUs (Intel Xeon).", "r²SCAN+U+rVV10 relaxation (12 atoms, 108 k-points, spin-polarised, 12 steps): 2.3 min on 16 vCPUs (Intel Xeon).", "r²SCAN+U+rVV10 single point (12 atoms, 49 k-points, light settings): 39 s on 4 vCPUs (Intel Xeon).", "r²SCAN+U+rVV10 single point with band energies (24 atoms, 128 k-points, bands at 199 k-points, spin-polarised): 99 s on 16 vCPUs (AMD EPYC).", "r²SCAN+U+rVV10 single point with density of states (24 atoms, 30 k-points, 240-point k-mesh for the density of states, spin-polarised): 3.1 min on 16 vCPUs (AMD EPYC).", "r²SCAN+U+rVV10+SOC single point with density of states (24 atoms, 30 k-points, 240-point k-mesh for the density of states): 34 min on 16 vCPUs (Intel Xeon).", "r²SCAN+U+rVV10+SOC single point with band energies (24 atoms, 30 k-points, bands at 15 k-points): 57 s on 16 vCPUs (AMD EPYC).", "Together these used 13 vCPU-hours."]}}